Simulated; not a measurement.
{"formula": "Zr3NiPd3As4", "space_group": "Pm", "property": "relaxed structure and formation energy", "method": {"name": "r²SCAN", "program": "dft", "known_error": "On compounds other than oxides and halides in our tests, it missed measured formation enthalpies by 0.06 eV per atom and volumes by 1.6% on average. Its competing phases and elements may have used any of our builds. Put on one zero, their energies agreed within 0.13 meV per atom in nine of ten, but about one magnetic run in fifty ended in another state."}, "notes": ["A learned potential took the relaxation's first steps, and DFT finished it. No distortion of lower symmetry was looked for, except any that an order of spins or orbitals brings, so the crystal may be unstable against one.", "The hull is built from a list of measured and predicted phases of these elements, in the same method. Most of those were relaxed by a learned potential and then loosely by DFT, which in a few left the potential's cell as it was.", "In our tests the cohesive energies of 22 transition metals missed by 0.4 eV per atom on average, and a compound carries its elements' errors in proportion.", "The states at the Fermi level are averaged over about 0.1 eV.", "A label such as Zr1 counts that element's sites, in the structure's order.", "Our list of phases has no other structure of this formula, so none was compared."], "structure": {"cell": {"a": 6.604, "b": 3.902, "c": 7.593, "beta": 90.37}, "sites": [["Zr", "1a", 0, 0, 0], ["Zr", "1a", 0.4951, 0, 0.8688], ["Zr", "1b", 0.5673, 0.5, 0.4898], ["Ni", "1b", 0.6633, 0.5, 0.1232], ["Pd", "1a", 0.4045, 0, 0.2401], ["Pd", "1a", 0.8814, 0, 0.6126], ["Pd", "1b", 0.1794, 0.5, 0.7362], ["As", "1a", 0.2789, 0, 0.5508], ["As", "1a", 0.7927, 0, 0.2916], ["As", "1b", 0.2811, 0.5, 0.0623], ["As", "1b", 0.78, 0.5, 0.8192]], "relaxed_in": "r²SCAN", "before_relaxation": {"source": "a calculated one from the Open Quantum Materials Database", "space_group": "Pm", "cell": {"a": 6.627, "b": 3.929, "c": 7.671, "beta": 90.11}, "sites": [["Zr", "1a", 0, 0, 0], ["Zr", "1a", 0.4953, 0, 0.8693], ["Zr", "1b", 0.5686, 0.5, 0.4929], ["Ni", "1b", 0.6662, 0.5, 0.124], ["Pd", "1a", 0.4054, 0, 0.2414], ["Pd", "1a", 0.8834, 0, 0.6138], ["Pd", "1b", 0.1802, 0.5, 0.7373], ["As", "1a", 0.279, 0, 0.5514], ["As", "1a", 0.7954, 0, 0.2936], ["As", "1b", 0.2812, 0.5, 0.0644], ["As", "1b", 0.7807, 0.5, 0.8194]]}}, "values": {"formation_energy_eV_per_atom": -0.906, "energy_above_hull_meV_per_atom": 19, "cohesive_energy_eV_per_atom": 5.04, "band_gap_eV": 0.0, "states_at_fermi_level_per_eV_per_atom": 0.12, "unenhanced_sommerfeld_coefficient_mJ_per_K2_per_mol_of_atoms": 0.27, "density_g_per_cm3": 8.07, "volume_Å3_per_atom": 17.79, "magnetic_order": "none", "dimensions_of_bonding": 3, "is_polar": true, "nearest_neighbours_Å": {"Ni–As": 2.44, "Pd–As": 2.5, "Zr–As": 2.61}, "neighbours": {"Zr1": "5 As (1 at 2.61, 2 at 2.73 and 2 at 2.79 Å), 4 Pd (3 at 3.04 and 1 at 3.22 Å), 2 Ni at 3.11 Å and 2 Zr at 3.42 and 3.47 Å", "Zr2": "5 As (2 at 2.74, 1 at 2.80 and 2 at 2.83 Å), 4 Pd (1 at 2.89, 2 at 3.02 and 1 at 3.22 Å), 2 Ni at 2.96 Å and 4 Zr (1 at 3.42, 1 at 3.47 and 2 at 3.51 Å) [1 more As at 3.75 Å]", "Zr3": "5 As (2 at 2.77, 1 at 2.86 and 2 at 2.88 Å), 1 Ni at 2.86 Å, 5 Pd (2 at 2.92, 2 at 2.99 and 1 at 3.18 Å) and 2 Zr at 3.51 Å [1 more As at 3.75 Å]", "Ni": "4 As (1 at 2.44, 2 at 2.48 and 1 at 2.56 Å), 2 Pd at 2.75 Å and 5 Zr (1 at 2.86, 2 at 2.96 and 2 at 3.11 Å) [NiAs₄ tetrahedron, angles 98 to 115°]", "Pd1": "4 As (3 at 2.51 and 1 at 2.59 Å), 2 Ni at 2.75 Å and 4 Zr (1 at 2.89, 2 at 2.92 and 1 at 3.22 Å) [PdAs₄ tetrahedron, angles 101 to 114°]", "Pd2": "4 As (1 at 2.50, 2 at 2.59 and 1 at 2.67 Å), 2 Pd at 2.92 Å and 4 Zr (2 at 2.99, 1 at 3.04 and 1 at 3.22 Å) [PdAs₄ tetrahedron, angles 93 to 122°]", "Pd3": "4 As (2 at 2.50, 1 at 2.56 and 1 at 2.72 Å), 2 Pd at 2.92 Å and 5 Zr (2 at 3.02, 2 at 3.04 and 1 at 3.18 Å) [PdAs₄ tetrahedron, angles 91 to 118°]", "As1": "4 Pd (2 at 2.50, 1 at 2.51 and 1 at 2.67 Å) and 3 Zr (2 at 2.77 and 1 at 2.80 Å)", "As2": "2 Ni at 2.48 Å, 2 Pd at 2.50 and 2.59 Å and 3 Zr (1 at 2.61 and 2 at 2.88 Å)", "As3": "3 Pd (2 at 2.51 and 1 at 2.56 Å), 1 Ni at 2.56 Å and 4 Zr (2 at 2.73 and 2 at 2.83 Å)", "As4": "1 Ni at 2.44 Å, 3 Pd (2 at 2.59 and 1 at 2.72 Å) and 5 Zr (2 at 2.74, 2 at 2.79 and 1 at 2.86 Å)"}, "shortest_distances_of_other_pairs_Å": {"Ni–Ni": 3.9}, "lowest_mixture_of_other_formulas": [{"formula": "Zr3Pd4As4", "space_group": "Pm", "share_of_atoms": 0.727, "formation_energy_eV_per_atom": -0.934, "structure_is_from": "OQMD"}, {"formula": "Zr2Ni3As3", "space_group": "Pnma", "share_of_atoms": 0.22, "formation_energy_eV_per_atom": -0.861, "structure_is_from": "OQMD"}, {"formula": "Zr2NiAs2", "space_group": "P6_3/mmc", "share_of_atoms": 0.041, "formation_energy_eV_per_atom": -1.142, "structure_is_from": "the Materials Project"}, {"formula": "ZrPd3", "space_group": "P6_3/mmc", "share_of_atoms": 0.011, "formation_energy_eV_per_atom": -0.847, "structure_is_from": "the Materials Project"}], "energy_above_that_mixture_meV_per_atom": 19}, "notes_on_the_results": {"notes": ["Through its 5 As, Zr1 shares edges with 4 Zr, 2 Ni and 4 Pd, and corners with 8 Zr (Zr–As–Zr 133 to 142°), 2 Ni and 6 Pd. Through its 5 As, Zr2 shares edges with 6 Zr, 2 Ni and 4 Pd, and corners with 4 Zr (Zr–As–Zr 138 to 142°) and 8 Pd. Through its 5 As, Zr3 shares edges with 4 Zr, 1 Ni and 5 Pd, and corners with 4 Zr (Zr–As–Zr 133 to 136°), 3 Ni and 5 Pd. Through its 4 As, Ni shares edges with 5 Zr and 2 Pd, and corners with 5 Zr, 2 Ni (Ni–As–Ni 104°) and 6 Pd. Through its 4 As, Pd1 shares edges with 4 Zr and 2 Ni, and corners with 6 Zr and 8 Pd (Pd–As–Pd 102 to 128°). Through its 4 As, Pd2 shares edges with 4 Zr and 2 Pd, and corners with 8 Zr, 4 Ni and 4 Pd (Pd–As–Pd 98 to 120°). Through its 4 As, Pd3 shares edges with 5 Zr and 2 Pd, and corners with 5 Zr, 2 Ni and 6 Pd (Pd–As–Pd 103 to 128°).", "The formation energy is relative to ω-Zr (lower in r²SCAN than its usual form), ferromagnetic fcc Ni, fcc Pd (ferromagnetic in r²SCAN, unlike the real metal; the moments lower that metal by about 10 meV per Pd atom) and black As (not its usual form).", "No lower state came from starting with parallel or opposed spins.", "It has no gap, as the valence and conduction bands overlap, by at least 0.40 eV."]}, "run_times": {"relaxation_and_ground_state": ["The learned potential PET-OMat, first guess at the structure, which DFT may not use (11 atoms): 11 s on 4 vCPUs (AMD EPYC).", "r²SCAN single point, 5 runs (11 atoms): from 18 s (168 k-points, light settings) to 29 s (54 k-points, spin-polarised) on 4 vCPUs (AMD EPYC), summing to 1.9 min.", "r²SCAN single point, 8 runs: from 11 s (11 atoms, 168 k-points, spin-polarised, light settings) to 42 s (22 atoms, 96 k-points, spin-polarised, light settings) on 16 vCPUs (AMD EPYC), summing to 3.5 min.", "r²SCAN relaxation (11 atoms, 192 k-points, 6 steps): 23 s on 16 vCPUs (AMD EPYC).", "r²SCAN single point with band energies, 3 runs (11 atoms, 216 k-points): from 15 s (bands at 25 k-points) to 87 s (bands at 1,080 k-points) on 16 vCPUs (AMD EPYC), summing to 2.2 min.", "r²SCAN single point with band energies (11 atoms, 216 k-points, bands at 10 k-points): 31 s on 4 vCPUs (AMD EPYC).", "Together these used 1.8 vCPU-hours."]}}